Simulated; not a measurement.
{"formula": "AlHf3N2", "space_group": "P6_3/mmc", "property": "relaxed structure and formation energy", "method": {"name": "r²SCAN", "program": "dft", "known_error": "On compounds other than oxides and halides in our tests, it missed measured formation enthalpies by 0.06 eV per atom and volumes by 1.6% on average. Its competing phases and elements may have used one too. Put on one zero, their energies agreed within 0.13 meV per atom in nine of ten, but about one magnetic run in fifty ended in another state."}, "notes": ["A learned potential took the relaxation's first steps, and DFT finished it. No distortion of lower symmetry was looked for, except any that an order of spins or orbitals brings, so the crystal may be unstable against one.", "The values with spin–orbit coupling rest on a further run, with no atom moved. All the others leave it out.", "The hull is built from a list of measured and predicted phases of these elements, in the same method. Most of those were relaxed by a learned potential and then loosely by DFT, which in a few left the potential's cell as it was.", "In our tests the cohesive energies of 22 transition metals missed by 0.4 eV per atom on average, and a compound carries its elements' errors in proportion.", "The states at the Fermi level are averaged over about 0.1 eV.", "A label such as Hf1 counts that element's sites, in the structure's order.", "The formation energy is relative to fcc Al, hcp Hf and N₂ molecules.", "Our list of phases has no other structure of this formula, so none was compared."], "structure": {"cell": {"a": 3.17, "c": 19.639}, "sites": [["Al", "2b", 0, 0, 0.25], ["Hf", "2a", 0, 0, 0], ["Hf", "4f", "1/3", "2/3", 0.1344], ["N", "4f", "1/3", "2/3", 0.5654]], "relaxed_in": "r²SCAN", "before_relaxation": {"source": "a calculated one, made by putting other elements into a structure from the Materials Project or the Crystallography Open Database and relaxing it with the learned potential PET-OMat", "space_group": "P6_3/mmc", "cell": {"a": 3.195, "c": 19.6}, "sites": [["Al", "2b", 0, 0, 0.25], ["Hf", "2a", 0, 0, 0], ["Hf", "4f", "1/3", "2/3", 0.1325], ["N", "4f", "1/3", "2/3", 0.5661]]}}, "values": {"formation_energy_eV_per_atom": -1.412, "energy_above_hull_meV_per_atom": 31, "cohesive_energy_eV_per_atom": 6.79, "band_gap_eV": 0.0, "states_at_fermi_level_per_eV_per_atom": 0.28, "unenhanced_sommerfeld_coefficient_mJ_per_K2_per_mol_of_atoms": 0.67, "density_g_per_cm3": 11.47, "volume_Å3_per_atom": 14.24, "magnetic_order": "none", "formation_energy_with_spin_orbit_eV_per_atom": -1.41, "band_gap_with_spin_orbit_eV": 0.0, "states_at_fermi_level_with_spin_orbit_per_eV_per_atom": 0.3, "dimensions_of_bonding": 3, "is_polar": false, "nearest_neighbours_Å": {"Hf–N": 2.24, "Al–Hf": 2.92}, "neighbours": {"Al": "6 Hf at 2.92 Å and 6 Al at 3.17 Å [anticuboctahedron]", "Hf1": "6 N at 2.24 Å and 12 Hf (6 at 3.17 and 6 at 3.21 Å) [HfN₆ octahedron]", "Hf2": "3 N at 2.28 Å, 3 Al at 2.92 Å and 9 Hf (6 at 3.17 and 3 at 3.21 Å)", "N": "6 Hf (3 at 2.24 and 3 at 2.28 Å) [NHf₆ octahedron]"}, "lowest_mixture_of_other_formulas": [{"formula": "HfN", "space_group": "P6_3/mmc", "share_of_atoms": 0.556, "formation_energy_eV_per_atom": -1.918, "structure_is_from": "OQMD"}, {"formula": "Hf3AlN", "space_group": "Cmcm", "share_of_atoms": 0.278, "formation_energy_eV_per_atom": -1.051, "structure_is_from": "the Materials Project"}, {"formula": "HfAl2", "space_group": "P6_3/mmc", "share_of_atoms": 0.167, "formation_energy_eV_per_atom": -0.512, "structure_is_from": "the Materials Project"}], "energy_above_that_mixture_meV_per_atom": 31}, "notes_on_the_results": {"notes": ["Through its 6 N, Hf1 shares edges with 12 Hf, and corners with 6 Hf (Hf–N–Hf 179°). Through its 3 N, Hf2 shares edges with 3 Hf, and corners with 9 Hf (Hf–N–Hf 88 to 179°). That count leaves out Al.", "The HfN in the mixture lies 39 meV per atom below a measured form, which is in space group Fm-3m (COD 1539063).", "The relaxed crystal is itself among the listed phases, one from OQMD.", "No lower state came from starting with parallel spins.", "Its electrons could fill whole bands, but these overlap the next by at least 1.48 eV."]}, "run_times": {"relaxation_and_ground_state": ["r²SCAN single point, 5 runs (12 atoms): from 12 s (242 k-points, light settings) to 18 s (242 k-points, spin-polarised, light settings) on 4 vCPUs (Intel Xeon), summing to 74 s.", "r²SCAN relaxation (12 atoms, 288 k-points, 6 steps): 19 s on 4 vCPUs (Intel Xeon 6975P-C).", "r²SCAN relaxation (12 atoms, 768 k-points, 4 steps): 7 s on 16 vCPUs (AMD EPYC).", "r²SCAN single point with band energies (12 atoms, 288 k-points, bands at 153 k-points): 19 s on 4 vCPUs (AMD EPYC 9R45).", "r²SCAN single point with density of states (12 atoms, 162 k-points, 1,296-point k-mesh for the density of states): 30 s on 4 vCPUs (Intel Xeon Platinum 8259CL).", "r²SCAN+SOC single point with density of states (12 atoms, 162 k-points, 1,296-point k-mesh for the density of states): 22 s on 16 vCPUs (AMD EPYC).", "Together these used 17 vCPU-minutes."]}}